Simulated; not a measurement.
{"formula": "KLiHg2Cl6", "space_group": "R-3", "property": "relaxed structure and formation energy", "method": {"name": "r²SCAN+rVV10", "program": "dft"}, "notes": ["The values with spin–orbit coupling rest on a further run, with no atom moved. All the others leave it out.", "The hull is built from a list of measured and predicted phases of these elements, in the same method. Most of those were relaxed by a learned potential and then loosely by DFT, which in a few left the potential's cell as it was.", "The formation energy is relative to bcc K, bcc Li, solid Hg and Cl₂ molecules.", "Our list of phases has no other structure of this formula, so none was compared.", "The gap of a halide in r²SCAN+rVV10 is typically 25 to 35% too narrow, by our tests."], "caution": "Some of these results are doubtful; see the notes after them.", "structure": {"cell": {"a": 6.598, "c": 22.146}, "sites": [["K", "3a", 0, 0, 0], ["Li", "3b", 0, 0, 0.5], ["Hg", "6c", 0, 0, 0.1755], ["Cl", "18f", 0.0109, 0.3264, 0.5663]], "relaxed_in": "r²SCAN+rVV10", "before_relaxation": {"source": "a calculated one from the Alexandria database", "space_group": "R-3", "cell": {"a": 6.965, "c": 21.43}, "sites": [["K", "3a", 0, 0, 0], ["Li", "3b", 0, 0, 0.5], ["Hg", "6c", 0, 0, 0.2245], ["Cl", "18f", 0.0075, 0.3112, 0.5699]]}}, "values": {"formation_energy_eV_per_atom": -1.367, "energy_above_hull_meV_per_atom": 41, "cohesive_energy_eV_per_atom": 2.56, "band_gap_eV": 3.04, "gap_is_direct": false, "least_direct_gap_eV": 3.05, "density_g_per_cm3": 3.94, "volume_Å3_per_atom": 27.83, "magnetic_order": "none", "formation_energy_with_spin_orbit_eV_per_atom": -1.359, "band_gap_with_spin_orbit_eV": 2.99, "least_direct_gap_with_spin_orbit_eV": 3.0, "dimensions_of_bonding": 3, "is_polar": false, "nearest_neighbours_Å": {"Li–Cl": 2.58, "Hg–Cl": 2.62, "K–Cl": 3.12}, "neighbours": {"K": "6 Cl at 3.12 Å", "Li": "6 Cl at 2.58 Å [LiCl₆ octahedron]", "Hg": "6 Cl (3 at 2.62 and 3 at 2.75 Å) [HgCl₆ octahedron, angles 85 to 98°]", "Cl": "1 Li at 2.58 Å, 2 Hg at 2.62 and 2.75 Å and 1 K at 3.12 Å"}, "shortest_distances_of_other_pairs_Å": {"Li–Hg": 3.81, "Hg–Hg": 3.83, "K–Hg": 3.89}, "lowest_mixture_of_other_formulas": [{"formula": "KHg5Cl11", "space_group": "C2/m", "share_of_atoms": 0.425, "formation_energy_eV_per_atom": -1.026, "structure_is_from": "the Materials Project"}, {"formula": "KHgCl3", "space_group": "Pnma", "share_of_atoms": 0.375, "formation_energy_eV_per_atom": -1.458, "structure_is_by_analogy": true}, {"formula": "LiCl", "space_group": "Fm-3m", "share_of_atoms": 0.2, "formation_energy_eV_per_atom": -2.126, "structure_is_from": "the Materials Project"}], "energy_above_that_mixture_meV_per_atom": 41}, "notes_on_the_results": {"notes": ["DFT reaches this structure both by itself and after a learned potential has taken the relaxation's first steps. No distortion of lower symmetry was looked for, except any that an order of spins or orbitals brings, so the crystal may be unstable against one.", "The crystal's relaxation moved far from the starting structure.", "Through its 6 Cl, Li shares edges with 6 Hg. Through its 6 Cl, Hg shares edges with 3 Li and 3 Hg. That count leaves out K.", "No moments survive from a start with parallel spins.", "The band gap is indirect, from the zone-boundary point k = (0, 0, 1.5) to Γ. The least direct gap lies at Γ. Here k is in the reciprocal axes of the conventional cell."], "on_the_method": {"known_error": "On compounds with a large volume per atom in our tests, it missed measured formation enthalpies by 0.06 eV per atom and volumes by 1.7% on average. Its competing phases and elements may have used any of our builds. Put on one zero, their energies agreed within 0.13 meV per atom in nine of ten, but about one magnetic run in fifty ended in another state."}}, "run_times": {"relaxation_and_ground_state": ["The learned potential PET-MAD, first guess at the structure, which DFT may not use (10 atoms): 11 s on 4 vCPUs (AMD EPYC).", "r²SCAN+rVV10 single point, 3 runs (10 atoms): from 8 s (25 k-points) to 12 s (50 k-points, spin-polarised) on 4 vCPUs (Intel Xeon), summing to 31 s.", "r²SCAN+rVV10 single point (10 atoms, 196 k-points): 9 s on 16 vCPUs (Intel Xeon).", "r²SCAN+rVV10 relaxation, 2 runs (10 atoms): 20 s (36 k-points, 5 steps) and 23 s (25 k-points, 9 steps) on 4 vCPUs (Intel Xeon).", "r²SCAN+rVV10 single point with band energies, 2 runs (10 atoms, 36 k-points): 10 s (bands at 6 k-points) and 19 s (bands at 36 k-points) on 4 vCPUs (Intel Xeon).", "r²SCAN+rVV10+SOC single point with band energies (10 atoms, 25 k-points, bands at 9 k-points): 3 s on 16 vCPUs (AMD EPYC).", "Together these used 11 vCPU-minutes."]}}